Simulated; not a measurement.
{"formula": "BaPdGa", "space_group": "Pbcm", "property": "orbital make-up of the electronic states", "method": {"name": "r²SCAN, with Löwdin's projections of the states", "program": "our DFT code", "known_error": "In our tests on 61 crystals, our DFT code and VASP agreed within 0.05 eV on a centre and 1 point on a share nine times in ten, but another choice of orbitals often changes a share by 10 to 60% of itself, and typically moves a centre by 0.1 eV, or by 0.3 for an early metal's d and 0.7 for a metal's p."}, "notes": ["Our DFT code projects the states on free atoms' orbitals, made orthogonal by Löwdin's method, and our own script averages over energy, so counts and shares are approximate.", "A shell's centre is the mean energy of the middle 80% of its filled states, over all its element's atoms, and its marks are the means around their 10% and 90% points. Its count includes its share of the bonds, so a formally empty shell has one too.", "Energies are from the Fermi level, and states are counted down to −12 eV, or −17 for Ba 5p, Ga 4s and Ga 4p. A shell may have gaps between its marks, so its centre is a mean and needn't be a level. Weight in a distant band can pull a mark far out, and the centre too.", "Densities of states are of both spins, and are converged to about 5%, except beside narrow peaks and in dips. Those at the Fermi level are averaged over about 0.1 eV, so beside a steep edge they take in its tail.", "The rest of the states lies in shells that aren't named, such as most elements' outer s, or in no orbital, as between the atoms. Most metals' empty p shells aren't projected on, so their neighbours' counts and shares take in part of that weight.", "The empty d shell of Ba is projected on for the shares, and not for the counts.", "The d shell of Ba is wide enough to take in part of the neighbours' states, so its weight at the Fermi level can be too high.", "These states are calculated without spin–orbit coupling, which would split Ba 5p."], "caution": "The crystal's structure or ground state is in some doubt; see the notes after the results.", "structure": {"cell": {"a": 6.358, "b": 7.953, "c": 5.884}, "sites": [["Ba", "4d", 0.1476, 0.0826, 0.25], ["Pd", "4d", 0.3791, 0.4787, 0.25], ["Ga", "4c", 0.5872, 0.25, 0]], "relaxed_in": "r²SCAN", "starting_structure": "a guess, made by putting other elements into a structure that a learned potential had relaxed, and scaling its cell"}, "values": {"filled_shells": {"Ba 5p": {"electrons_per_atom": 5.9, "centre_eV": -14.15, "lower_mark_eV": -14.6, "upper_mark_eV": -13.5}, "Pd 4d": {"electrons_per_atom": 9.4, "centre_eV": -3.27, "lower_mark_eV": -4.3, "upper_mark_eV": -2.4}, "Ga 4s": {"electrons_per_atom": 1.4, "centre_eV": -6.27, "lower_mark_eV": -8.1, "upper_mark_eV": -1.8}, "Ga 4p": {"electrons_per_atom": 2.5, "centre_eV": -2.49, "lower_mark_eV": -6.9, "upper_mark_eV": -0.4}}, "states_at_the_fermi_level_per_eV_per_atom": 0.39, "mean_states_per_eV_per_atom_in_ranges_from_the_fermi_level": {"−1.5 to 0 eV": 0.42, "−0.3 to 0 eV": 0.38, "0 to 0.3 eV": 0.47, "0 to 1.5 eV": 0.67}, "shares_at_the_fermi_level_percent": {"Ba 5d": 41, "Ga 4p": 34, "Pd 4d": 10, "Ga 4s": 4, "the rest": 11}, "states_at_the_fermi_level_per_eV_per_atom_of_its_element": {"Ba 5d": 0.48, "Pd 4d": 0.12, "Ga 4s": 0.041, "Ga 4p": 0.41}}, "ground_state": {"method": "r²SCAN", "program": "our DFT code", "energy_above_hull_meV_per_atom": 83, "magnetic_order": "none"}, "notes_on_the_results": {"notes": ["Within 1.5 eV of the Fermi level the density of states, per eV and atom and averaged over about 0.1 eV, is highest (0.81) at +0.95 eV. Within 1.5 eV of the Fermi level it is lowest (0.33) at −0.10 eV.", "The remaining notes are on the crystal's structure and ground state.", "The crystal lies 83 meV per atom above another structure of this formula, one from Alexandria in space group P2_13."]}, "run_times": {"this_property": ["Our DFT code, r²SCAN single point with density of states, 2 runs (12 atoms, 180 k-points, 1,089-point k-mesh for the density of states): 64 to 80 s each on 16 vCPUs (Intel Xeon).", "Of these, the runs added for the analysis of the shells (methods run: r²SCAN) used 21 vCPU-minutes.", "Of these, the runs added for the analysis of the Fermi level (methods run: r²SCAN) used 17 vCPU-minutes.", "A calculation may also rest on runs that weren't added for it."]}}